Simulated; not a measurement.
{"property": "capture of carriers at a defect's level", "host": "Hf₀.₅Zr₀.₅O₂ in hafnia's polar orthorhombic form, with Hf and Zr in alternate (001) planes", "formula": "HfZrO4", "space_group": "Pc", "defect": "Al on a site of Zr next to an interstitial H", "symbol": "Al_Zr–H_i", "level": "(+1/0)", "series": ["Capture at the levels of Al_Zr–H_i in Hf₀.₅Zr₀.₅O₂ in hafnia's polar orthorhombic form, with Hf and Zr in alternate (001) planes", "Capture at the (+1/0) level of Al_Zr in Hf₀.₅Zr₀.₅O₂ in hafnia's polar orthorhombic form, with Hf and Zr in alternate (001) planes, alone and with a neighbouring defect", "Capture at the (+1/0) level of H_i in Hf₀.₅Zr₀.₅O₂ in hafnia's polar orthorhombic form, with Hf and Zr in alternate (001) planes, alone and with a neighbouring defect"], "method": "Every value is calculated by DFT, and not measured, in our plane-wave PAW DFT code. Each is under its method's name: the screened hybrid HSE06; DD-r²SCAN, which is r²SCAN with a share of 1/ε∞ = 0.205 of unscreened exact exchange; the middle-range hybrid HISS; or plain r²SCAN, whose gap is too narrow. The cell has 144 sites, on r²SCAN's lattice, with one mean-value k-point and smooth cutoffs centred on 510 eV (HSE06 and HISS) and 540 eV (DD-r²SCAN and r²SCAN). Each charge's start came from a search of many sites, shapes and spins in r²SCAN and HSE06, on an earlier build. HSE06 relaxed those starts. To find two states that a downhill path joins, one charge's structure is then given the other charge and relaxed. Each method relaxed both states at those spins, and followed each along the line through the minima, with closed shells kept unpolarised. Lower electronic states were searched for at both minima's structures, and not at the other points. The points take a looser SCF tolerance than the default, which moved a test's energy by under 0.2 meV. Where the carrier leaves its orbital on the defect, the difference of the two curves is extended as a straight line. Levels have Kumagai and Oba's correction (Phys. Rev. B 89, 195205), and count from that method's own band edges. The ions beyond the cell are added, as a second vibration that a point charge displaces, to the relaxation energies, Huang–Rhys factors, light, barriers and cross-sections. Cross-sections follow Alkauskas, Yan and Van de Walle (Phys. Rev. B 90, 075202), on each method's anharmonic curves. All take HSE06's electron–phonon coupling with the bands within 26 meV of the edge, uncorrected for the cell's charge, and a point charge's Sommerfeld factor at HSE06's harmonic mean mass. That analysis is by our own code. There is no spin–orbit coupling, dispersion term, vibrational entropy or narrowing of the gap by vibrations.", "lab_check": {"result": "This kind missed most of the marks that were set before it was compared with measurements. Only its levels passed. The figures are HSE06's, mostly for Si, Ge and GaN, and no gate oxide or silicon nitride was checked.", "levels": "Passed in HSE06 and DD-r²SCAN, and missed in the other two. 55 of 57 were found, and missed by 0.13 eV on average (10% of the gap), and by up to 0.67. DD-r²SCAN's missed by 0.13, HISS's by 0.18 and r²SCAN's by 0.28. Differences within a host missed by 0.14 eV, which is 90% of their mean size, though those over 0.2 eV had the right sign in 93% of pairs. The only three in oxides (Ga₂O₃ and ZnO) were all about 0.4 eV too shallow (34 to 71% of their depth). HSE06's gaps of GaN and AlN are 8% too narrow, and the other hybrids' 5 to 16% too wide. Oxides' gaps may be further off.", "relaxation_energies": "Missed. 20 were too large by 0.17 eV on average (53% of the measured mean), as an offset and not a factor, and the other hybrids' were larger still. In GaN about 0.07 eV of that comes from how the measured ones are defined. Changes within a host were good to 28%, and those over 0.1 eV had the right sign in 96% of pairs. Ten phonon energies were 37% too low, largely as they leave out the ions beyond the cell.", "light": "Missed. All 16 energies were too low, by 0.45 eV on average (17%; DD-r²SCAN's missed by 12% and HISS's by 11%) and by up to 1.3 in ZnO, though changes over 0.2 eV within a host all had the right sign. Ten widths in GaN were within 11% on average, but their order was unreliable.", "cross_sections": "Missed badly. 30 of 44 got a value. The 16 that release under three times their relaxation energy were off by a median factor of 10, and by up to 10⁵. The other 14 were off by a median factor of about 6,000, and by up to 10¹⁰ or more, nearly all too low, as were all 7 at attractive centres.", "barriers": "Missed. The cross-sections' own had a value for only 11, which missed by 0.02 eV on average, or as much as their size. Of the 16 classical barriers on the curves, 8 were under 0.1 eV, and the rest were 0.12 to 2.3 eV. So a high barrier or a small cross-section here doesn't show that the real capture is slow."}, "known_error": "A random sample, of 69 levels of 25 defects, was repeated in HSE06 in a cell about twice as large, at one k-point. In gaps over 2 eV the levels moved by 0.3% of the gap on average, the relaxation energies by 1.5% of their mean and the barriers by 5% of theirs. In narrower gaps those were 1.3%, 7% and 27%, the last mostly in a few cases. Cross-sections typically moved under twofold, but at worst by over 10⁵ (in Ge). By the later, fuller set of those repeats, about one in nine distances between the minima, and one in seven Huang–Rhys factors, moved by 10% or more. Searching 26 crossings in all coordinates changed their barriers by about 20% of their mean, and lowered 5 by over 0.1 eV. In a small cell, VASP's HSE06 repeated 172 sums of the two relaxation energies to 0.3% of their mean in the wider gaps, and to 0.5% in the narrower. In one more it ended in another electronic state, and was 55% higher. A barrier that rests on an extended curve is rough. Searching 61 defects again, with three times the random moves, found a lower state at 7 of their 183 stable charges (4%).", "definitions": "Q is the mass-weighted distance along the straight line from the higher charge's minimum (x = 0) to the lower's (x = 1). A charge's relaxation energy is its energy at the other's structure above its own minimum. Its phonon energy is from the cell's curvature along Q about that minimum, and its Huang–Rhys factor counts the phonons in its relaxation. A barrier on the curves is the least classical energy at which the two states meet, with the carrier at its band's edge. Tunnelling or a crossing off the line can make a real activation energy far lower, and a repulsive centre's field adds to it. Marcus's is (released − λ)²/4λ, for the mean relaxation energy λ, where the two are within twofold. A capture is inverted if it releases more than the final charge's relaxation energy. Light's energies are vertical ones, between the level and that band's edge. They're given where they lie in the gap and both charges keep the carrier on the defect, and don't show that it glows. A width is at half height, for a Gaussian. It takes one vibration along the line for all those in the cell, and so is narrower than they would give wherever soft and stiff ones both take part. A cross-section is for direct capture by many phonons alone, into one final structure, and is the coefficient over √(3kT/m), with the density-of-states mass. It leaves out capture through excited or hydrogen-like states, other vibrations, Auger capture and light, so a real one can be far larger. The carrier is taken to be in its band, though many oxides trap holes by themselves. A host's atom between the sites, with an empty site beside it, has sometimes just swung aside by about 1 Å, with its bonds whole. A small v is a vacancy.", "notes_with_values_in_HSE06_unless_they_name_another_method": ["In this host HSE06 traps a hole with no defect, about 0.35 eV from its band's edge. So a defect binds one only by as much as its level is deeper than that.", "Some of these results are doubtful; see the notes after them."], "band_gap_eV": {"HSE06": 5.62, "DD-r²SCAN": 6.33, "HISS": 6.49, "r²SCAN": 4.47}, "level_above_valence_band_eV": {"HSE06": 0.51, "DD-r²SCAN": 0.89, "HISS": 1.02, "r²SCAN": -0.14}, "distance_between_the_minima_u½Å": {"HSE06": 3.8, "DD-r²SCAN": 3.04, "HISS": 3.13, "r²SCAN": 3.22}, "longest_move_of_an_atom_Å": {"HSE06": 0.37, "DD-r²SCAN": 0.29, "HISS": 0.26, "r²SCAN": 0.3}, "part_of_each_relaxation_energy_from_ions_beyond_the_cell_eV": 0.29, "states": [{"charge": 1, "net_spin_μB": 1, "structure_in_HSE06": "One Al lies 0.43 Å from a 7-fold site of Zr, with 5 O at 1.85 to 1.96 Å and 1 H at 2.12 Å. One H lies between the sites, with 1 O at 0.98 Å. Those two atoms are 2.12 Å apart.", "relaxation_is_a_rough_one_from_an_extended_curve_in": "HSE06, DD-r²SCAN, HISS and r²SCAN", "relaxation_energy_eV": {"HSE06": 1.12, "DD-r²SCAN": 1.29, "HISS": 1.49, "r²SCAN": 1.04}, "phonon_energy_meV": {"HSE06": 27, "DD-r²SCAN": 31, "HISS": 32, "r²SCAN": 22}, "Huang_Rhys_factor": {"HSE06": 35.0, "DD-r²SCAN": 36.0, "HISS": 41.0, "r²SCAN": 38.0}}, {"charge": 0, "net_spin_μB": 0, "structure_in_HSE06": "One Al lies 0.44 Å from a 7-fold site of Zr, with 6 O at 1.88 to 2.02 Å and 1 H at 2.19 Å. One H lies between the sites, with 1 O at 0.97 Å. Those two atoms are 2.19 Å apart.", "relaxation_energy_eV": {"HSE06": 1.82, "DD-r²SCAN": 1.48, "HISS": 1.57, "r²SCAN": 1.42}, "phonon_energy_meV": {"HSE06": 35, "DD-r²SCAN": 34, "HISS": 35, "r²SCAN": 35}, "Huang_Rhys_factor": {"HSE06": 47.0, "DD-r²SCAN": 38.0, "HISS": 40.0, "r²SCAN": 36.0}}], "electron_capture": {"reaction": "Al_Zr–H_i(+1) + e⁻ → Al_Zr–H_i(0)", "centre": "attractive", "energy_released_eV": {"HSE06": 5.11, "DD-r²SCAN": 5.44, "HISS": 5.48, "r²SCAN": 4.61}, "barrier_on_the_curves_eV": {"DD-r²SCAN": "over 2.5", "HISS": "over 2.5"}, "Marcus's_barrier_eV": {"HSE06": 2.26, "DD-r²SCAN": "over 2.5", "HISS": "over 2.5", "r²SCAN": 2.33}, "emitted_light_eV": {"HSE06": 3.29, "DD-r²SCAN": 3.96, "HISS": 3.9, "r²SCAN": 3.19}, "its_width_at_0_K_eV": {"HSE06": 0.63, "DD-r²SCAN": 0.58, "HISS": 0.6, "r²SCAN": 0.6}, "doubts_on_the_cross_section": "An attractive centre often captures much faster through its hydrogen-like states.", "direct_multiphonon_cross_section_at_300_K_cm²": {"HSE06": "under 1e-24", "r²SCAN": "under 1e-24"}, "in_HSE06": {"coupling_eV_per_u½Å": 0.011, "coupling_taken_at": "Al_Zr–H_i(+1)", "Sommerfeld_factor_at_300_K": 9.2}}, "hole_capture": {"reaction": "Al_Zr–H_i(0) + h⁺ → Al_Zr–H_i(+1)", "centre": "neutral", "energy_released_eV": {"HSE06": 0.51, "DD-r²SCAN": 0.89, "HISS": 1.02, "r²SCAN": -0.14}, "barrier_rests_on_an_extended_curve_in": "HSE06, DD-r²SCAN, HISS and r²SCAN", "barrier_on_the_curves_eV": {"DD-r²SCAN": 0.04, "HISS": 0.04}, "Marcus's_barrier_eV": {"HSE06": 0.16, "DD-r²SCAN": 0.04, "HISS": 0.04, "r²SCAN": 0.38}, "absorbed_light_that_frees_the_carrier_eV": {"HSE06": 2.32, "DD-r²SCAN": 2.37, "HISS": 2.59, "r²SCAN": 1.27}, "direct_multiphonon_cross_section_at_300_K_cm²": {"HSE06": 1.7e-16, "r²SCAN": 5.4e-21}, "in_HSE06": {"coupling_eV_per_u½Å": 0.017, "coupling_taken_at": "Al_Zr–H_i(+1)", "Sommerfeld_factor_at_300_K": 1.0, "coefficient_at_300_K_cm³_per_s": 1.3e-09, "cross_section_cm²": {"150 K": 3.7e-17, "450 K": 3.8e-16}, "its_activation_energy_near_300_K_eV": 0.06}}, "agreement_between_methods": {"the_level_lies": {"in the gap's lower half": "HSE06, DD-r²SCAN and HISS", "outside the gap": "r²SCAN"}, "the_lower_barrier_on_the_curves_is": {"the hole's": "HSE06, DD-r²SCAN, HISS and r²SCAN"}, "the_electron's_capture_is": {"inverted": "HSE06, DD-r²SCAN, HISS and r²SCAN"}, "the_hole's_capture_is": {"not inverted": "HSE06, DD-r²SCAN, HISS and r²SCAN"}, "range_of_λ_among_the_hybrids_as_percent_of_its_mean": 10}, "atoms_in_HSE06": {"orbital_that_takes_the_carrier": "By Löwdin's projections at x = 0.5 and one k-point, which can make like atoms differ, it has 47% on O8 (mostly p) and 30% on O10 (mostly p), and 8% on the half of the atoms that is furthest from the defect.", "bonds_and_near_distances_that_change_most_Å_from_+1_to_0": ["O8–Al1 2.524 → 1.944", "O8–O10 2.26 → 2.72", "O4–Al1 1.863 → 2.023", "Zr1–O1 2.604 → 2.451", "O11–Hf3 2.223 → 2.339", "O12–Zr2 2.150 → 2.252", "Hf4–O10 2.192 → 2.120"], "columns": "atom | place at x = 0, in Å from the defect's middle | move to x = 1, in Å | moments at x = 0 and 1, in μB | Bader charges likewise", "nearest_atoms": ["Al1 | -0.69 0.35 0.73 | -0.16 -0.14 -0.08 | 0.01 0.00 | 2.58 2.59", "H1 | 0.69 -0.35 -0.73 | 0.21 -0.04 0.20 | 0.00 0.00 | 0.59 0.60", "O1 | 0.14 -1.05 -0.33 | 0.14 -0.06 0.04 | 0.02 0.00 | -1.42 -1.42", "O2 | 1.25 1.31 -1.03 | 0.02 0.03 -0.02 | 0.00 0.00 | -1.35 -1.35", "O3 | -1.13 -0.81 2.10 | 0.03 0.01 0.11 | 0.01 0.00 | -1.49 -1.48", "O6 | -1.43 1.36 -0.78 | 0.00 0.12 -0.03 | 0.02 0.00 | -1.48 -1.47", "O7 | 2.95 -0.79 -0.40 | 0.01 0.00 -0.01 | 0.00 0.00 | -1.37 -1.37", "Hf1 | 2.54 0.25 -2.24 | 0.00 0.01 -0.01 | 0.00 0.00 | 2.76 2.76", "O8 | -2.63 -0.83 -0.38 | 0.34 0.09 0.14 | 0.57 0.00 | -0.99 -1.44", "O9 | 1.53 -1.43 -2.87 | 0.03 -0.01 -0.01 | 0.00 0.00 | -1.38 -1.38", "Hf2 | -0.21 -2.46 -2.20 | 0.03 0.00 0.01 | 0.00 0.00 | 2.78 2.78", "Zr1 | 2.20 -2.44 0.45 | 0.00 0.00 0.00 | 0.00 0.00 | 2.73 2.73", "Hf3 | -2.82 0.25 -2.19 | 0.07 -0.03 0.11 | 0.00 0.00 | 2.79 2.79", "Zr2 | -3.15 -2.61 0.47 | 0.01 0.15 -0.06 | -0.01 0.00 | 2.73 2.74", "O10 | -4.81 -1.42 -0.36 | -0.10 -0.04 0.02 | 0.33 0.00 | -1.18 -1.37", "O11 | -4.39 1.23 -3.42 | -0.01 -0.01 0.01 | 0.00 0.00 | -1.39 -1.39", "O12 | -4.42 -3.86 1.67 | 0.01 0.03 -0.01 | 0.00 0.00 | -1.38 -1.39", "Hf4 | -5.43 -2.49 -2.18 | 0.00 0.02 0.04 | 0.01 0.00 | 2.79 2.78", "O13 | -7.48 -0.79 -0.35 | -0.06 0.01 0.01 | 0.02 0.00 | -1.36 -1.37"]}, "curves_in_HSE06": {"columns": "x | Q in u½Å | the cell's energy in eV above its own minimum, of Al_Zr–H_i(+1) | of Al_Zr–H_i(0). Brackets mark a point that the curve leaves out, as one charge's electrons are changing their state there or before it, and a dash one that wasn't obtained.", "points": ["-1.18 | -4.50 | 2.635 | (7.853)", "-0.91 | -3.47 | 1.433 | 5.874", "-0.64 | -2.42 | 0.632 | 4.166", "-0.36 | -1.39 | 0.189 | 2.841", "0.00 | 0.00 | 0.000 | 1.529", "0.25 | 0.95 | 0.069 | 0.885", "0.50 | 1.90 | 0.247 | 0.416", "0.75 | 2.85 | 0.487 | 0.114", "1.00 | 3.80 | (0.596) | 0.000", "1.28 | 4.89 | (0.782) | 0.203", "1.47 | 5.61 | (1.221) | 0.655", "1.65 | 6.28 | (2.020) | 1.468", "1.81 | 6.88 | (3.220) | 2.680"]}, "host_crystal": {"primitive_cell_Å": ["0.0000 5.0511 0.0000", "-0.0077 0.0000 5.0781", "5.2654 0.0000 -0.0080"], "supercell_matrix": [[-2, 1, -1], [1, -2, -1], [-1, -2, 1]], "nearest_image_Å": 12.5, "means_over_directions_in_r²SCAN": {"optical_permittivity": 4.88, "static_permittivity": 23.6, "mean_longitudinal_optical_phonon_meV": 83}, "masses_of_one_band_and_valley_in_HSE06": {"electron": {"density_of_states": 1.8, "harmonic_mean": 1.8}, "hole": {"density_of_states": 2.5, "harmonic_mean": 1.7}}}, "notes_on_the_results": {"notes_with_values_in_HSE06_unless_they_name_another_method": ["The search for starts, in HSE06 or r²SCAN, met a state well under its own lowest Al_Zr–H_i(+1), at this charge or another, in which the host had rearranged further or another defect had formed. That state wasn't taken as a start.", "In DD-r²SCAN and HISS an atom ended over 0.25 Å from its start, so the values are for another structure than HSE06's.", "In r²SCAN the level lies outside the gap, so one of the two charges would give up its carrier to a band.", "With no defect, this host traps two holes in HSE06 as an O–O bond, and this level is little deeper than that, if at all. "]}, "run_times": ["HSE06 relaxation and search for lower electronic states in our DFT code, 3 runs (145 atoms): 27 to 35 s each on one H100.", "HSE06 in our DFT code: both charges' relaxations, the points of both curves, and the searches for lower electronic states (145 atoms): 258 s on one H100.", "HSE06 relaxation of the perfect supercell, and band edges in the primitive cell, in our DFT code (144 atoms): 24 s on one H200.", "HSE06 electron–phonon couplings with the band edges in our DFT code (145 atoms): 108 s on one H100.", "DD-r²SCAN in our DFT code: both charges' relaxations, the points of both curves, and the searches for lower electronic states (145 atoms): 327 s on one H100.", "DD-r²SCAN relaxation of the perfect supercell, and band edges in the primitive cell, in our DFT code (144 atoms): 24 s on one H200.", "HISS in our DFT code: both charges' relaxations, the points of both curves, and the searches for lower electronic states (145 atoms): 384 s on one H100.", "HISS relaxation of the perfect supercell, and band edges in the primitive cell, in our DFT code (144 atoms): 34 s on one H200.", "r²SCAN in our DFT code: both charges' relaxations, the points of both curves, and the searches for lower electronic states (145 atoms): 1,302 s on 32 vCPUs (AMD EPYC 9755).", "r²SCAN relaxation of the perfect supercell, and band edges in the primitive cell, in our DFT code (144 atoms): 17 s on 32 vCPUs (AMD EPYC)."]}